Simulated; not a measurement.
{"step": "H2* + I* → HI* + H*", "face": "γ-TiAl(110)", "about": "Part of a network of reactions for the thermal atomic layer deposition of TiAl on itself. The slab was cut from the crystal at rev-vdW-DF2's lattice (a = 2.808, c = 4.064 Å), and is 8.4 Å thick, with its lowest 57% of atoms held and Al outermost. Its indices are those of the usual four-atom cell, whose a is √2 times that one. In rev-vdW-DF2 it had the lowest surface energy, by only 1 to 3%, of 8 endings of 5 low-index faces that aren't polar, each in its smallest cell, at chemical potentials midway between those of the film's equilibria with its two neighbouring solids. In rev-vdW-DF2's tests of this slab with Cl, CO and an adatom, a finer k-mesh than the energies' moved an energy of adsorption by up to 0.02 eV (1.3%), a wider cell (where the site was the same) by 0.02 eV (1.4%), and more held layers by 0.09 eV (6.0%), where the percentages are of those energies' mean size. The film is taken to be this form of the crystal, though it may grow in another, or be amorphous. The clean slab has no moment in rev-vdW-DF2, but r²SCAN+rVV10 has a magnetic state that is 5 meV an atom lower, which isn't used.", "method": "Plane-wave PAW DFT in our DFT code. rev-vdW-DF2 made the structures and vibrations, from starts that learned potentials proposed, and r²SCAN+rVV10, optB88-vdW and RPBE are single points on those structures. optB88-vdW is close kin to rev-vdW-DF2, so their agreement shows little, and RPBE has no dispersion, so it binds large fragments too weakly. A star marks what is adsorbed. Each fragment is alone in its cell on a clean face, where a film that grows is crowded and rough. Energies are electronic, with no zero-point energy unless they say so. The slab is Al48Ti36, with its lowest 48 atoms held, in a cell of 1.37 nm² by 25 Å, with a dipole correction. Its k-mesh is 2×2 shifted for structures and 3×3 for energies, which are extrapolated from a Gaussian smearing of 0.2 eV. Each energy had a search for lower electronic states. rev-vdW-DF2's also tested for a magnet, and the other methods have spin only where it found one. Wavenumbers are with the slab held still, so by the reduced mass the stretch of a bond to one of its atoms is too low, by up to about half where that atom is much the lighter. Reactants and products are each at their lowest found, and apart, from runs that aren't among those timed here. For a metal complex that any cycle doses, a whole silane, H2, O2, O3 and N2O, that is only among the forms in which it lands from the gas. Atoms count as bonded within 1.22 times the sum of their covalent radii plus 0.1 Å, and hollows of different stacking aren't told apart.", "search": "The learned potential PET-MAD began 36 scans and 80 guesses with the bonds half made, and refined the lowest. DFT tried 1 of the lowest paths, and a lower one may exist. Moves between sites and conformers are taken to be faster than the step. One calculator jumped between all these structures, which is the likely cause of any warning on its trajectory's energy.", "known_errors": ["Against 15 barriers of small molecules on Ru, Rh, Ir and NiAl, derived from measurements (three are those of functionals that match molecular beams, one of them RPBE), the mean absolute error was 0.41 eV (46% of the mean size) in rev-vdW-DF2, 0.50 (55%) in r²SCAN+rVV10, 0.35 (39%) in optB88-vdW and 0.16 (18%) in RPBE. On average rev-vdW-DF2 put the 7 from the gas 0.56 eV (77%) too low, the 5 splittings on the surface 0.29 eV (31%) too low and the 3 recombinations 0.28 eV (22%) too high. In rev-vdW-DF2, 29 differences between them of over 0.2 eV (0.87 on average) were 58% off, and 86% had the right sign. So rev-vdW-DF2 missed our pass mark (0.2 eV and 25%, with differences under 50% off and 85% right in sign). RPBE met it. Trends between faces are barely tested. No measured case had a halogen, a precursor or a large ligand, or was on Mo or a silicide.", "A random 162 steps were searched again on PET-MAD alone, about three times as hard and from another seed. In rev-vdW-DF2 its top was over 0.1 eV lower (about 14% of a typical barrier) in 24, and that much higher in 11. Only 10 of the lower ones were converged saddles that lead to the products, and those were at most 0.5 eV lower.", "As a test of the program alone, VASP made r²SCAN+rVV10 single points on the same structures for 1099 steps of smaller fragments without spin. Its barriers differed from our DFT code's by a mean 0.004 eV (0.6% of their mean size), and by at most 0.03."], "outcome": "On the lowest proposed path DFT couldn't converge this step's saddle, so the barrier is only an estimate, which may be too high or too low. The top is no stationary point: DFT relaxed it with its reacting coordinates held where PET-MAD's path was highest, and with springs on any other bond within the adsorbate that was about to part. ", "reaction_energy_eV": {"rev-vdW-DF2": 0.65, "r²SCAN+rVV10": 0.64, "optB88-vdW": 0.7, "RPBE": 0.77, "range": "0.13 eV, 19% of their mean size (0.06 eV without RPBE)", "signs": "agree"}, "in_rev-vdW-DF2": {"apart": {"H2*": "no bond to the slab", "I*": "I to 2 Al", "H*": "H to 1 Al and 2 Ti", "HI*": "no bond to the slab"}, "at_the_top": {"bonds_to_the_slab_Å": {"H1–Al(s)": [1.62]}, "own_bonds_Å": {"H2–I3": 1.61}, "bader_charge_e": -0.72, "bader_charges_e": {"H1": -0.71, "H2": -0.03, "I3": 0.02}, "work_function_eV": {"clean": 4.29, "with_it": 4.33}, "largest_move_of_a_slab_atom_Å": 0.32, "structure_Å": "H1 0.00 0.00 1.93; H2 -0.01 1.73 3.47; I3 -0.08 3.34 3.34; Al(s) 0.01 0.13 0.31"}}, "run_times": ["a search for a fragment's poses with the learned potential PET-MAD (86 atoms): 153 s on 16 vCPUs (Intel Xeon).", "a search for a step's saddles with the learned potential PET-MAD (87 atoms): 1,271 s on 16 vCPUs (AMD EPYC).", "rev-vdW-DF2 search for a saddle and its ends in our DFT code, with the learned potential PET-MAD choosing the steps (87 atoms): 2,189 s on 16 vCPUs (AMD EPYC).", "rev-vdW-DF2 relaxation of a slab in our DFT code (84 atoms): 24 s on 16 vCPUs (AMD EPYC).", "rev-vdW-DF2 single point on a slab in our DFT code, with a search for lower electronic states, 3 runs (84 to 87 atoms): 22 to 286 s each on 16 vCPUs (AMD EPYC).", "r²SCAN+rVV10 single point on a slab in our DFT code, with a search for lower electronic states, 2 runs (84 to 87 atoms): 85 to 113 s each on 16 vCPUs (AMD EPYC).", "optB88-vdW single point on a slab in our DFT code, with a search for lower electronic states, 2 runs (84 to 87 atoms): 35 to 69 s each on 16 vCPUs (AMD EPYC).", "RPBE single point on a slab in our DFT code, with a search for lower electronic states, 2 runs (84 to 87 atoms): 26 to 101 s each on 16 vCPUs (AMD EPYC, Intel Xeon).", "rev-vdW-DF2 force constants of an adsorbate by finite differences in our DFT code (87 atoms): 303 s on 16 vCPUs (Intel Xeon)."]}